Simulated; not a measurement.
{"formula": "GdAg2Si2", "space_group": "I4/mmm", "property": "surface energy and work function", "of": {"face": "(1 0 1)", "termination": "half a plane of Gd, with Ag at 0.97 Å beneath it as cut"}, "method": {"name": "r²SCAN on a slab", "program": "dft", "known_error": "In our r²SCAN tests on four faces of Fe and Ni, work functions were 0.25 to 1.0 eV too low, and Fe's mean surface energy matched measurement; other magnets' are untested."}, "notes": ["The slab was started in the crystal's magnetic order, and no other was tried at the face.", "The surface stress is rough: in our test on one face of a metal, it went from 0.8 to 1.9 N/m with the mesh and the thickness.", "The moments are sizes, for each element's outermost atoms, however deep those lie. Each is within a sphere whose radius is about 0.4 of its atom's shortest bond, so a change in that bond at the face changes the value by that alone.", "The cut leaves half of one plane on each side, and a face that ends in a whole plane can have very different values.", "The cut breaks 16.7 Gd–Ag (3.39 Å), 16.7 Gd–Si (3.16 Å), 8.4 Ag–Ag (2.94 Å) and 8.4 Ag–Si (2.59 Å) bonds per nm², for the two new faces together.", "The slab is bare and stoichiometric. A learned potential (PET-OMat, with Tb for Gd) chose its cut and starting positions, from which r²SCAN relaxed it. A reconstruction may have been missed, and no other thickness was tried.", "The remaining notes are on the crystal's structure and ground state.", "r²SCAN can choose the wrong magnetic order in a metal."], "structure": {"cell": {"a": 4.16, "c": 10.731}, "sites": [["Gd", "2a", 0, 0, 0], ["Ag", "4d", 0, 0.5, 0.25], ["Si", "4e", 0, 0, 0.3932]], "relaxed_in": "r²SCAN", "starting_structure": "a calculated one from the Materials Project", "slab": {"atoms": 40, "thickness_A": 15.5, "surface_cell": {"a": 6.12, "b": 8.32, "gamma": 70.1}}}, "values": {"surface_energy_J_per_m2": 1.36, "work_function_eV": 2.79, "tensile_surface_stress_averaged_over_directions_N_per_m": 0.3, "outer_atoms_move_out_from_slab_middle_A": {"Gd": -0.4}, "moment_within_spheres_of_topmost_atoms_μB": {"Gd": 7.11}, "their_moment_within_spheres_in_the_crystal_μB": {"Gd": 7.1}}, "ground_state": {"method": "r²SCAN", "program": "dft", "energy_above_hull_meV_per_atom": 0, "magnetic_order": "antiferromagnetic"}, "notes_on_the_results": {"notes": ["Another cut of this face gives 1.4 J/m², as the mean of its two sides."]}, "run_times": {"this_property": ["The learned potential PET-OMat, first guess at the structure, which DFT may not use (10 atoms): 8 s on 4 vCPUs (AMD EPYC).", "The learned potential PET-OMat, screening and relaxations of candidate slabs, 3 runs (at most 96 atoms): from 33 s (1 face) to 3.1 min (12 faces) on 16 vCPUs, summing to 4.4 min.", "r²SCAN relaxation in a fixed cell, 5 runs (spin-polarised, cell with vacuum): from 52 s (20 atoms, 45 k-points, 4 steps) to 3.3 min (40 atoms, 30 k-points, 4 steps) on 16 vCPUs, summing to 8.7 min.", "r²SCAN single point, 9 runs (spin-polarised): from 36 s (10 atoms, 1,183 k-points) to 5.4 min (20 atoms, 567 k-points) on 16 vCPUs (Intel Xeon), summing to 21 min.", "Together these used 9.0 vCPU-hours.", "These runs were for 5 cuts of its faces together."]}}